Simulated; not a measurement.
{"formula": "KAg2NpBr8", "space_group": "P-1", "property": "Bader charges", "method": {"name": "r²SCAN+U (U = 1 eV on Np), with Bader's analysis of the density", "program": "our DFT code", "known_error": "In our tests on over 100 crystals, our DFT code's and VASP's mean charges of an element differed by 0.01 e in the median, and by about 0.3 e at most, in perchlorates, where our DFT code's match a calculation with all the electrons."}, "notes": ["Sites are numbered by element in the order of the structure's list, and are given only where an element's atoms differ by 0.05 e or more.", "A Bader charge is not an oxidation state: in a salt it's usually smaller, and in an alloy it also counts how the atoms share the space.", "Our own script averages the atoms' charges, and gives any maximum of the density on a bond between two like atoms of a non-metal or metalloid to those atoms.", "Electrons between the atoms, as in an electride, count as an atom's unless the density has a maximum there.", "The values leave out spin–orbit coupling.", "The remaining notes are on the crystal's structure and ground state.", "The ground state's moments on neptunium are the spins alone, without the orbital moments that spin–orbit coupling brings. The real moments on neptunium, and their order, may be quite different, or they may vanish.", "r²SCAN+U can choose the wrong magnetic order, or give one to a crystal that really has none."], "caution": "The crystal's structure or ground state is in some doubt; see the notes after the results.", "values": {"mean_charges_e": {"K": 0.89, "Ag": 0.58, "Np": 2.17, "Br": -0.53}, "charges_of_unlike_sites_e": {"Br1": -0.62, "Br2": -0.57, "Br3": -0.52, "Br4": -0.41}, "mean_basin_volumes_Å3": {"K": 23.8, "Ag": 21.2, "Np": 19.4, "Br": 38.5}}, "structure": {"cell": {"a": 6.8, "b": 7.057, "c": 11.125, "alpha": 127.25, "beta": 86.18, "gamma": 103.42}, "sites": [["K", "1a", 0, 0, 0], ["Ag", "2i", 0.4403, 0.29, 0.7995], ["Np", "1b", 0, 0, 0.5], ["Br", "2i", 0.1066, 0.6191, 0.2268], ["Br", "2i", 0.1272, 0.8481, 0.6548], ["Br", "2i", 0.3866, 0.294, 0.562], ["Br", "2i", 0.5091, 0.2217, -0.0022]], "relaxed_in": "r²SCAN+U (U = 1 eV on Np)", "starting_structure": "a calculated one from the Alexandria database"}, "ground_state": {"method": "r²SCAN+U", "program": "our DFT code", "energy_above_hull_meV_per_atom": 33, "magnetic_order": "antiferromagnetic", "kind_of_order_is_decided_in_this_method": false}, "notes_on_the_results": {"notes": ["The basins leave out 4% of the cell, where the density is under 0.001 electrons per bohr³.", "The remaining notes are on the crystal's structure and ground state.", "The crystal's relaxation moved far from the starting structure.", "The magnetic order is undecided, since the lowest states are too close to rank with confidence.", "The crystal comes out as a metal with its U, which suits insulators: a U favours moments, and an order of charges or orbitals that would open a gap can be missed."]}, "run_times": {"this_property": ["Our DFT code, r²SCAN+U single point with Bader charges (24 atoms, 128 k-points, spin-polarised): 4.6 min on 16 vCPUs (Intel Xeon)."]}}